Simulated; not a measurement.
{"formula": "Rb5Sb2Br2", "space_group": "Cmce", "property": "Mössbauer parameters", "of": {"nucleus": "121Sb"}, "method": {"name": "r²SCAN+rVV10", "program": "dft", "known_error": "In our tests its isomer shifts missed 16 measured ones by 0.5 mm/s on average, and its quadrupole couplings missed 83 measured ones of various elements, three of them Sb's, by 10% in the median."}, "notes": ["The parameters are for atoms at rest. Velocities are for the γ ray of 37.13 keV. The coupling is eQVzz, for the ground level's tabulated quadrupole moment Q of −543 mb (Stone, IAEA, INDC(NDS)-0833, 2021).", "The hyperfine field rests on the calculated magnetic order, leaves out its orbital and dipolar parts, and isn't given as a value. At Sb in Pd₂MnSb it was 15% too large (Phys. Rev. C 13, OSTI 7362589).", "The isomer shift is against InSb, from the density at the nucleus by a straight line that is fitted to the measured shifts of 16 sites. In our tests that line put InSb itself at +0.47 mm/s, and not at zero. How well it ranks similar crystals hasn't been tested.", "Spin–orbit coupling is left out, which can move the gradients at and beside Sb. In our tests it moved some heavy elements' by next to nothing, and Bi's in Bi₂Se₃ by over half.", "The gradients are those of the magnetic state, whose order, uneven filling of the orbitals or slight distortion can give a site a gradient or an asymmetry that the structure's symmetry forbids.", "Where the asymmetry is near 1, the signs and Vzz's axis say little.", "The remaining notes are on the crystal's structure and ground state.", "r²SCAN+rVV10 can give a metal moments that are too large, or that the real one lacks, and can choose the wrong order."], "caution": "The crystal's structure or ground state is in some doubt; see the notes after the results.", "structure": {"cell": {"a": 17.995, "b": 9.052, "c": 9.085}, "sites": [["Rb", "4a", 0, 0, 0], ["Rb", "16g", 0.1455, 0.1763, 0.3268], ["Sb", "8f", 0, 0.1081, 0.6091], ["Br", "8d", 0.2044, 0, 0]], "relaxed_in": "r²SCAN+rVV10", "starting_structure": "a guess, made by putting other elements into a known structure and scaling its cell"}, "values": {"sites": {"Sb": {"isomer_shift_mm_per_s": 0.07, "quadrupole_coupling_mm_per_s": 12.83, "Vzz_1e21_V_per_m2": -29.3, "asymmetry": 0.92, "Vzz_axis": "along a", "contact_hyperfine_field_T": null}}}, "ground_state": {"method": "r²SCAN+rVV10", "program": "dft", "energy_above_hull_meV_per_atom": 24, "magnetic_order": "ferromagnetic", "kind_of_order_is_decided_in_this_method": false}, "notes_on_the_results": {"notes": ["At Sb the calculation gives a contact hyperfine field of −4.1 T, counted as positive along the crystal's net spin moment.", "By Löwdin's projections, Sb's valence shell holds 1.74 s and 4.16 p electrons, of which the p orbital along the axis of Vzz holds 1.70 electrons, and the two across it 1.23 each on average. These counts move charge from anions to cations, so they compare only between sites with like neighbours, and to about 0.03 electron. In our tests such counts followed large changes of a gradient, but not always those of about 10%. In a few test crystals an s electron was worth about −19 mm/s of shift, and a p electron +1.", "The remaining notes are on the crystal's structure and ground state.", "The magnetic order is undecided, since the lowest states are too close to rank with confidence."]}, "run_times": {"this_property": ["r²SCAN+rVV10 single point with electric field gradients, 2 runs (18 atoms, spin-polarised): 98 s (144 k-points) and 2.1 min (300 k-points) on 16 vCPUs (Intel Xeon).", "r²SCAN+rVV10 single point (18 atoms, 144 k-points, spin-polarised): 2.4 min on 16 vCPUs (Intel Xeon).", "Together these used 98 vCPU-minutes."]}}